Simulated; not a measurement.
{"film": "amorphous In–Ga oxide (In:Ga = 3:1)", "defect": "one H in an oxygen vacancy", "method": "Plane-wave PAW DFT in VASP 6.6.1, with the potentials In_d, Ga_d_GW, Zn, O and H, at 450 eV, in a periodic amorphous cell of about 72 metal atoms, made self-consistent at the one k-point (¼, ¼, ¼). Each run begins with a rough one in PBEsol, which in a charged cell gives a BRMIX warning, as it starts from neutral atoms. Every run is a single point at a structure that r²SCAN relaxed in our DFT code, in a cell that a learned potential had quenched. A defect's structure is a minimum from a search about one site. It needn't be the lowest there, nor its charge the stable one. The cell has one defect for about 100 O, and a uniform background cancels any charge. Its O are matched to the perfect film's by the least movement, which also names any vacant site, and a distance from the defect is from the nearest of that site and its H. r²SCAN and LAK are meta-GGAs, and HSE06 is a screened hybrid. A shift is a core electron's binding energy, as XPS sees it, less its element's mean in the perfect cell. An initial-state shift has no hole, and is that of the depth of r²SCAN's 1s level, for the metals too. A shift with the hole comes from the cost in total energy of taking an electron from one atom's O 1s, In 3d, Ga 2p or Zn 2p shell and out of the cell, while the valence electrons relax, without spin, and the atoms and the other core electrons are held. That cost less the 1s level's depth is set against its mean over eight O, or two atoms of that metal, drawn at random from the perfect cell, and the difference is added to the initial-state shift. A defect's cell is aligned with the perfect one on the levels of the half of the atoms that lie furthest from the defect. The atoms described are any hydroxyl's O, the nearest metal to any H on metal and, where electrons are trapped, the nearby metal or pair of metals whose spheres gain most s electrons in r²SCAN. Beside an H, those must also match the metals that hold the electrons in our DFT code. If that leaves no O or no metal, the most changed one is added, which is that within 4 Å whose 1s level the defect moves most, up or down. In, Ga and Zn count as bonded to O within 2.65, 2.35 and 2.5 Å, and to H within 2.45, 2.2 and 2.25, and H to O within 1.3.", "film's_making": "The film is modelled by 8 cubic, periodic and stoichiometric cells of 180 atoms, with no surface and no hydrogen of their own. A learned potential cooled each from a melt, at 10 K/ps from 1,900 to 700 K, at no pressure. r²SCAN relaxed the cells to zero pressure, though a cube keeps a shear stress of about 1 GPa, and aged them: it put a vacancy (neutral, and +2) or a proton at each O, or a hydride beside each metal atom, relaxed, undid that and relaxed again, and kept any form that was over 0.04 eV lower with no O–O or metal–metal bond. A wider search can still find lower ones. A sputtered or ALD film isn't made so, and its structure may differ.", "known_errors": "An initial-state shift can have the wrong sign beside a defect: in our first 450 or so defects, r²SCAN's hole added 0.4 to 1.0 eV at a hydroxyl, and took 0.3 to 1.0 eV from a metal with trapped electrons, 0.2 ± 0.1 from a hydride's metal and 0.1 ± 0.2 from an O beside a vacancy. Beside a charged defect that was alone, with no free carriers, the shifts would be roughly 0.2 eV higher for each positive charge and lower for each negative one, which can be 100% of them, and that isn't added. The few drawn atoms leave the zero of the shifts with a hole unsure by about 0.04 eV, or 8% of a shift of 0.5 eV. In five defects' cells, a cutoff of 600 eV or four k-points moved r²SCAN's shifts by at most 0.01 eV, or 2% of their mean size. Between gases, such shifts were within about 5% of those of PySCF with all electrons, though each metal had only two or three gases. No larger cell was tried, and no second code has repeated a film.", "lab_check": "Against hydroxyls' measured O 1s shifts in eight crystalline hydroxides and oxyhydroxides, r²SCAN's were 14% (0.16 eV) off on average, mostly too small, which passes our bar of 25%. LAK's and HSE06's were 12% off. In amorphous InGaZnO₄, ZnGa₂O₄ and ZnAl₂O₄, seven separations of O 1s from a metal's line, less the same in that metal's own oxide, were 92% (0.23 eV) off in r²SCAN, which misses that bar, though the sources themselves scatter by 0.1 to 0.3 eV. The shifts of metal–metal bonds in GaSe and InSe had the right sign and were 33% too small, but are too few for a test. No shift at a vacancy or a hydride was checked.", "series": "XPS shifts: single H atoms in oxygen vacancies in amorphous In–Ga oxide (In:Ga = 3:1)", "cell": {"name": "cell 7, site 156", "atoms_with_no_defect": "In54 Ga18 O108", "side_Å": 13.26, "film's_density_g/cm³": 6.51}, "charge": "−1", "hydrogen_is": "H on metal", "metals_about_the_vacant_site_in_the_perfect_film": "In4", "atoms_within_4_Å_of_the_defect_or_described_below,_by_their_numbers_in_this_cell,_xyz_in_Å": "the vacant site: 0.83 -1.40 2.78; H 179: 0.00 0.00 0.00; In 49: 1.43 -2.05 1.27; In 9: 1.98 -0.17 3.36; In 14: 1.37 1.26 0.05; In 20: -0.14 -0.89 -1.66; O 165: -0.67 -1.58 1.46; O 153: 0.03 -0.09 4.61; In 50: -1.42 -0.66 3.15; O 160: -0.51 2.48 -0.51; O 86: 1.45 0.50 -2.10; O 110: 1.62 -2.02 -0.85; O 154: -1.25 1.19 2.12; O 126: -2.15 -1.63 -1.37; O 116: 3.11 0.01 0.32; O 178: 2.62 -1.04 5.35; O 114: 1.68 1.70 2.18; O 133: 0.55 -3.85 0.64; O 85: -0.82 -4.12 3.56; O 138: -2.80 1.33 -1.17; In 21: -2.68 1.91 0.78; O 132: -0.96 0.55 -3.25; In 19: -2.47 -2.27 0.72; Ga 56: -1.44 2.24 -2.21; In 4: 3.14 -0.66 -1.69; O 81: 3.61 -3.02 1.05; O 128: 1.77 -4.37 4.79; O 125: 4.33 -0.19 3.17; In 28: 0.78 -0.77 6.49; In 7: -0.07 2.87 2.46; O 177: 2.37 2.96 -0.58; O 131: -0.04 -2.67 -2.83; O 163: -3.04 -2.06 2.73; In 8: 3.19 -3.03 5.47; In 3: -0.07 -5.18 1.99", "about_this_form": ["A wider search in r²SCAN has since found a lower form at this site and charge.", "Its H is bonded as at charge +1, and metals nearby trap the two further electrons. Except in Ga-rich films with no In, such forms nearly always lie over their site's form at +1 in HSE06, even with the Fermi level at the conduction edge."], "atoms": [{"line": "O 1s of atom 133", "is": "the most changed O within 4 Å", "neighbours_(and_how_many_O_each_metal_has)": "In at 1.99 Å (4 O), In at 2.08 Å (6 O), In at 2.11 Å (4 O)", "from_the_defect_Å": 3.26, "in_the_perfect_film": "In at 2.05 Å (4 O), In at 2.14 Å (6 O), In at 2.22 Å (6 O), In at 2.51 Å (6 O)", "moved_from_there_Å": 0.65, "initial-state_shift_in_r²SCAN_eV": -0.73, "of_which_the_change_from_the_perfect_film_eV": -1.09, "shift_with_the_hole_eV": {"r²SCAN": -0.78, "LAK": -0.82, "HSE06": -0.81}}, {"line": "In 3d of atom 14", "is": "the nearest metal to an H on metal", "neighbours": "O at 2.07, 2.15, 2.19, 2.29 and 2.32 Å; H at 1.86 Å; nearest metal In at 3.13 Å", "from_the_defect_Å": 1.86, "in_the_perfect_film": "O at 2.18, 2.19, 2.20, 2.23, 2.25, 2.35 and 2.58 Å; nearest metal In at 3.08 Å", "moved_from_there_Å": 0.51, "initial-state_shift_in_r²SCAN_eV": -0.19, "of_which_the_change_from_the_perfect_film_eV": -0.37, "shift_with_the_hole_eV": {"r²SCAN": -0.42, "LAK": -0.41, "HSE06": -0.47}}, {"line": "In 3d of atom 9", "is": "a metal with a share of the trapped electrons", "neighbours": "O at 2.23, 2.27, 2.32, 2.35 and 2.39 Å; nearest metal In at 2.86 Å", "from_the_defect_Å": 1.78, "in_the_perfect_film": "O at 2.05, 2.13, 2.17, 2.22, 2.30 and 2.31 Å; nearest metal Ga at 2.93 Å", "moved_from_there_Å": 0.33, "s_electrons_gained_in_r²SCAN": 0.11, "initial-state_shift_in_r²SCAN_eV": 0.41, "of_which_the_change_from_the_perfect_film_eV": 0.48, "shift_with_the_hole_eV": {"r²SCAN": -0.21, "LAK": -0.17, "HSE06": -0.26}}, {"line": "In 3d of atom 49", "is": "a metal with a share of the trapped electrons", "neighbours": "O at 2.11, 2.13, 2.16 and 2.40 Å; nearest metal In at 2.86 Å", "from_the_defect_Å": 1.75, "in_the_perfect_film": "O at 2.08, 2.13, 2.14, 2.21, 2.22 and 2.25 Å; nearest metal In at 3.22 Å", "moved_from_there_Å": 0.37, "s_electrons_gained_in_r²SCAN": 0.11, "initial-state_shift_in_r²SCAN_eV": -0.16, "of_which_the_change_from_the_perfect_film_eV": 0.43, "shift_with_the_hole_eV": {"r²SCAN": -0.75, "LAK": -0.76, "HSE06": -0.81}}], "other_atoms_within_4_Å": {"columns": "the atom (and its neighbours), its distance from the defect in Å, its initial-state shift in r²SCAN, and the change in that from the perfect film, in eV", "rows": ["In 20 (5 O and 1 H, was 5 O) 1.89 0.08 0.03", "O 165 (In3, was In4) 2.00 -0.88 -0.80", "O 153 (In4) 2.39 0.11 0.23", "In 50 (5 O) 2.40 -0.41 -0.15", "O 160 (In3Ga) 2.58 -0.53 -0.31", "O 86 (In4) 2.60 -0.37 -0.61", "O 110 (In4) 2.72 -0.56 -0.36", "O 154 (In3, was In4) 2.73 -0.98 -0.53", "O 126 (In4) 3.02 0.26 -0.09", "O 116 (In3, was In4) 3.12 -0.69 -0.69", "O 178 (In3Ga) 3.16 0.36 -0.05", "O 114 (In4) 3.23 0.09 0.04", "O 85 (In2Ga) 3.28 -0.33 -0.01", "O 138 (In2Ga) 3.31 -0.33 -0.02", "In 21 (6 O) 3.38 -0.21 -0.13", "O 132 (In2Ga2) 3.43 0.73 -0.19", "In 19 (5 O, was 6 O) 3.43 -0.31 -0.71", "Ga 56 (5 O) 3.46 0.08 -0.10", "In 4 (6 O, was 5 O) 3.62 -0.59 -0.70", "O 81 (In4, was In3) 3.65 0.07 0.19", "O 128 (In2Ga, was In3Ga) 3.71 -0.16 -0.12", "O 125 (In3Ga) 3.73 -0.21 -0.20", "In 28 (5 O) 3.77 0.31 -0.08", "In 7 (6 O) 3.78 -0.20 -0.06", "O 177 (In3) 3.84 -0.38 -0.02", "O 131 (In4) 3.89 -0.09 -0.31", "O 163 (In3) 3.92 -0.68 -0.70", "In 8 (4 O) 3.94 0.38 0.18", "In 3 (4 O) 3.96 -0.05 -0.29"]}, "initial-state_shifts_in_r²SCAN_of_the_cell's_107_O": {"mean_change_from_the_perfect_film_of_the_20_within_4_Å_eV": -0.28, "greatest_eV": {"here": 0.73, "at_the_same_sites_in_the_perfect_film": 0.93}, "number_over_+0.8_eV": {"here": 0, "at_the_same_sites_in_the_perfect_film": 2}}, "rough_addition_to_the_shifts_beside_the_defect_if_it_were_alone,_with_no_background_or_free_carriers,_as_a_point_charge_in_the_film's_calculated_static_permittivity_eV": -0.17, "mean_seconds_for_one_hole_on_16_vCPUs,_with_the_last_two_starting_from_r²SCAN's_orbitals": {"the start in PBEsol": 250, "r²SCAN": 386, "LAK": 595, "HSE06": 2319}, "run_times": ["r²SCAN ground state, with core levels and field gradients, in VASP, 2 runs (180 atoms): 589 to 654 s each on 16 vCPUs (AMD EPYC, Intel Xeon).", "single points with a core hole in r²SCAN, then LAK, then HSE06, in VASP, 4 runs (180 atoms): 3,038 to 3,771 s each on 16 vCPUs (AMD EPYC, Intel Xeon).", "LAK ground state, with core levels and field gradients, in VASP (180 atoms): 1,062 s on 16 vCPUs (Intel Xeon).", "HSE06 ground state, with core levels and field gradients, in VASP (180 atoms): 2,781 s on 16 vCPUs (Intel Xeon)."]}